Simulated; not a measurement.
{"formula": "CaMgSiO4", "space_group": "Pnma", "property": "band gap", "method": {"name": "HSE06, without phonons or spin–orbit coupling, but for the values that name the coupling", "program": "dft"}, "notes": ["The remaining notes are on the crystal's structure and ground state.", "A crystal with this formula and space group has been made, but this one began from another, predicted structure, and needn't have the same arrangement of atoms."], "caution": "The crystal's structure or ground state is in some doubt; see the notes after the results.", "values": {"band_gap_eV": 6.66, "gap_type": "direct", "valence_top_at": "Γ", "conduction_bottom_at": "Γ", "least_direct_gap_eV": 6.66, "band_gap_with_spin_orbit_eV": 6.66}, "structure": {"cell": {"a": 9.054, "b": 6.77, "c": 5.167}, "sites": [["Ca", "4c", 0.1449, 0.25, 0.475], ["Mg", "4a", 0, 0, 0], ["Si", "4c", 0.3192, 0.25, 0.9676], ["O", "4c", 0.1384, 0.25, 0.9432], ["O", "4c", 0.3801, 0.25, 0.2664], ["O", "8d", 0.1188, 0.5591, 0.3132]], "relaxed_in": "r²SCAN", "starting_structure": "a calculated one from the Alexandria database"}, "ground_state": {"method": "r²SCAN", "program": "dft", "energy_above_hull_meV_per_atom": 45, "band_gap_eV": 5.68, "magnetic_order": "none"}, "notes_on_the_results": {"notes": ["Spin–orbit coupling doesn't change the gap in r²SCAN on this structure, and so is taken not to change HSE06's.", "The remaining notes are on the crystal's structure and ground state.", "The crystal lies 45 meV per atom above another structure of this formula, a measured one (COD 2101344) in space group Pnma too but with its atoms arranged differently."], "on_the_method": {"known_error": "In our tests on 19 crystals other than halides to which it gave over 6 eV, HSE06 missed the measured gap, mostly an edge of absorption, by 0.65 eV on average, and was usually too narrow."}}, "run_times": {"this_property": ["HSE06 single point with band energies (28 atoms, 16 k-points, bands at 4 k-points): 26 s on 16 vCPUs (AMD EPYC).", "r²SCAN+SOC single point with band energies (28 atoms, 36 k-points, with a search for the band edges over many further k-points): 21 s on 16 vCPUs (AMD EPYC).", "Together these used 13 vCPU-minutes.", "Of these, the runs added for a study of the band edges with spin–orbit coupling (methods run: r²SCAN+SOC) used 5.6 vCPU-minutes.", "A calculation may also rest on runs that weren't added for it."]}}